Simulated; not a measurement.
{"material": "amorphous Sc₃₈Ta₃₄Zr₂₈ oxide", "family": "amorphous high-κ oxides", "design": {"base": "Ta", "second": "Zr", "second_percent": 28, "third": "Sc", "third_percent": 38, "fourth": null, "fourth_percent": 0, "nitrogen": 0}, "nominal_atomic_percent": {"O": 66.44, "Sc": 12.75, "Ta": 11.41, "Zr": 9.4}, "method": "One cell of this glass, which learned potentials quenched from the melt and DFT then relaxed. One cell's values scatter about the glass's. Springs kept the hot anions from pairing. So fast a quench leaves more disorder than a real glass has, and the composition may really crystallise or unmix. VASP then calculated the cells in r²SCAN+rVV10 at one k-point, without spin. A cell counts as relaxed if no force is over 0.15 eV/Å. A learned potential proposes how the ions follow a strain or a field, and directions in which it slides are pinned. That can leave one cell's modulus a fifth too high. The moduli are Voigt's averages, an upper bound. Neighbours are counted within 1.32 times the cation's usual distance to its three nearest anions, and their means are over the cations. The mean bond length averages each kind of bond's median. The formation energy is from the elements' crystals and molecules, whose runs had their own cutoff and k-meshes, with no correction. The electrons' responses are plain r²SCAN's. The spectrum is of independent electrons on a finer mesh, with the empty bands raised by HSE06's shift. Tauc's line is fitted where α is 30,000 to 200,000 per cm, and no gap is given where it ends well below the cells' lowest transitions. The index is at 633 nm, from ε∞ in a finite field, with that spectrum's dispersion.", "check_against_measurements": {"summary": "Against measurements on dense films and bulk glasses of oxides and oxynitrides, this method's mean error, and its root-mean-square error in a change, were: density 1% low and 5% (45 cases); Young's modulus 18% low and 21% (29 cases); index 1% high and 3% (34 cases); dielectric constant κ 3% low and 37% (76 cases); Tauc gap 13% low and 23% (31 cases, and 1 with no value). Over amorphous materials of all sorts, they were 1% high and 2% for 50 bond lengths, and 1% high and 13% for 53 coordination numbers. No formation energy or thermal conductivity was compared.", "properties": {"density": {"bar": "met", "least_change_taken_as_resolved": "12%"}, "Young's modulus": {"bar": "missed, with an error in a change of 21% (23% among films), against a bar of 11% and 64% for predicting no change", "least_change_taken_as_resolved": "26%"}, "refractive index": {"bar": "missed, with an error in a change of 4.1% among films, against a bar of 3.5% and 19% for predicting no change", "least_change_taken_as_resolved": "7%"}, "dielectric constant κ": {"bar": "missed, with an error in a change of 37% (45% among films), against a bar of 15% and 90% for predicting no change", "least_change_taken_as_resolved": "57%"}, "Tauc gap": {"bar": "missed, with an error in a change of 23%, against a bar of 9% and 39% for predicting no change", "least_change_taken_as_resolved": "26%"}, "mean bond length": {"bar": "missed, with an error in a change of 2.7% among films, against a bar of 2% and 22% for predicting no change", "least_change_taken_as_resolved": "4%"}, "mean coordination number": {"bar": "missed, with an error in a change of 13% (15% among films), against a bar of 10% and 69% for predicting no change", "least_change_taken_as_resolved": "17%"}}}, "atoms_in_the_cell": {"O": 66, "Sc": 12, "Ta": 12, "Zr": 9}, "density_g_per_cm3": 6.096, "youngs_modulus_gpa": 114.911, "mean_coordination": 6.121, "mean_bond_length_angstrom": 2.066, "formation_energy_ev_per_atom": -3.445, "static_dielectric_constant": 19.18, "refractive_index": 2.134, "tauc_gap_ev": 4.755, "bulk_modulus_gpa": 107.789, "shear_modulus_gpa": 43.45, "electronic_dielectric_constant": 4.385, "hse06_gap_between_levels_at_gamma_ev": 4.688, "failures": [], "structure_from_the_learned_potential": {"cubic_cell_side_angstrom": 10.793, "positions_angstrom": {"O": [[9.887, 3.174, 4.066], [0.511, 5.757, 3.769], [9.775, 5.467, 1.696], [2.762, 4.522, 6.244], [0.501, 0.025, 5.405], [2.208, 5.346, 8.659], [6.321, 9.364, 1.967], [5.122, 6.51, 6.233], [9.78, 3.961, 7.389], [4.452, 2.547, 6.201], [7.389, 6.536, 9.294], [6.366, 8.6, 7.695], [3.308, 6.795, 2.315], [3.189, 8.416, 5.23], [3.421, 8.055, 7.959], [1.472, 4.814, 0.784], [1.462, 2.137, 3.161], [9.852, 1.307, 7.475], [6.155, 0.367, 4.097], [2.19, 2.04, 0.296], [4.35, 0.205, 2.291], [8.224, 6.409, 6.654], [7.371, 2.594, 2.807], [1.999, 0.186, 7.884], [1.0, 7.629, 10.109], [2.099, 9.563, 3.235], [4.412, 4.51, 0.546], [8.865, 8.022, 0.247], [9.176, 9.96, 9.561], [5.49, 5.541, 3.396], [8.607, 0.351, 0.997], [0.442, 7.578, 1.859], [8.814, 9.42, 7.218], [4.504, 2.904, 3.148], [0.3, 6.047, 7.055], [2.999, 10.345, 0.385], [10.081, 5.325, 9.8], [0.109, 8.122, 4.531], [0.371, 10.671, 1.736], [3.677, 2.217, 8.983], [6.127, 1.386, 0.837], [4.423, 10.262, 6.403], [8.995, 2.268, 9.752], [6.755, 1.462, 8.167], [7.131, 4.042, 0.312], [0.776, 8.799, 7.154], [4.854, 4.659, 8.775], [9.572, 7.455, 8.485], [5.871, 8.559, 4.772], [1.049, 2.751, 5.961], [6.477, 4.512, 5.579], [7.465, 7.142, 2.662], [6.661, 9.152, 10.228], [7.505, 4.215, 8.489], [8.5, 5.487, 4.2], [4.431, 10.714, 9.239], [2.587, 4.384, 3.388], [0.514, 0.302, 9.99], [9.036, 0.173, 4.261], [1.191, 3.12, 8.814], [8.172, 2.33, 5.965], [5.763, 6.664, 0.447], [3.067, 0.649, 4.608], [10.096, 2.837, 1.299], [8.407, 8.053, 4.78], [9.199, 9.09, 2.463]], "Sc": [[4.799, 4.482, 6.699], [10.745, 9.906, 3.635], [7.894, 3.654, 4.469], [10.582, 10.398, 8.125], [5.196, 10.394, 0.291], [4.372, 9.901, 4.102], [9.792, 7.848, 6.331], [0.194, 2.341, 10.361], [3.014, 3.886, 9.914], [1.864, 7.468, 3.509], [4.882, 1.168, 7.582], [2.881, 2.751, 4.814]], "Ta": [[4.808, 8.308, 6.712], [9.821, 9.865, 0.637], [1.141, 4.24, 7.243], [8.963, 5.56, 8.182], [2.659, 0.671, 9.665], [7.071, 7.896, 0.998], [0.244, 6.185, 0.439], [7.993, 8.582, 8.778], [6.142, 5.166, 10.048], [4.035, 5.102, 2.385], [8.28, 2.447, 7.925], [5.708, 1.613, 2.71]], "Zr": [[2.288, 0.561, 2.202], [6.787, 6.455, 4.824], [0.497, 3.974, 2.783], [9.626, 6.913, 3.216], [1.589, 7.249, 8.302], [2.238, 10.085, 6.07], [10.084, 1.68, 5.405], [8.186, 2.402, 0.861], [7.582, 9.605, 3.797]]}}, "structure_relaxed_by_dft": {"cubic_cell_side_angstrom": 10.771, "positions_angstrom": {"O": [[9.859, 3.172, 4.063], [0.498, 5.745, 3.773], [9.758, 5.453, 1.687], [2.759, 4.516, 6.244], [0.512, 0.028, 5.379], [2.19, 5.345, 8.653], [6.313, 9.358, 1.978], [5.104, 6.491, 6.231], [9.76, 3.941, 7.368], [4.44, 2.534, 6.192], [7.383, 6.531, 9.285], [6.346, 8.586, 7.702], [3.311, 6.786, 2.289], [3.192, 8.393, 5.198], [3.377, 8.063, 7.909], [1.488, 4.805, 0.77], [1.46, 2.141, 3.162], [9.837, 1.303, 7.458], [6.139, 0.37, 4.093], [2.176, 2.035, 0.302], [4.346, 0.207, 2.274], [8.195, 6.402, 6.641], [7.351, 2.593, 2.797], [1.995, 0.186, 7.865], [0.982, 7.646, 10.097], [2.085, 9.529, 3.216], [4.42, 4.488, 0.543], [8.868, 7.987, 0.236], [9.155, 9.941, 9.54], [5.474, 5.522, 3.407], [8.599, 0.343, 1.0], [0.456, 7.565, 1.859], [8.794, 9.407, 7.195], [4.489, 2.914, 3.136], [0.284, 6.027, 7.027], [2.983, 10.32, 0.387], [10.07, 5.312, 9.767], [0.117, 8.106, 4.519], [0.374, 10.672, 1.741], [3.671, 2.207, 8.97], [6.12, 1.381, 0.829], [4.406, 10.246, 6.381], [8.981, 2.261, 9.735], [6.734, 1.451, 8.164], [7.146, 4.048, 0.313], [0.764, 8.778, 7.125], [4.832, 4.647, 8.761], [9.568, 7.447, 8.456], [5.861, 8.545, 4.792], [1.048, 2.745, 5.942], [6.476, 4.501, 5.58], [7.431, 7.143, 2.675], [6.658, 9.14, 10.228], [7.481, 4.205, 8.462], [8.484, 5.475, 4.188], [4.423, 10.678, 9.218], [2.576, 4.394, 3.399], [0.511, 0.291, 9.975], [9.017, 0.174, 4.24], [1.193, 3.103, 8.792], [8.143, 2.313, 5.954], [5.751, 6.652, 0.46], [3.066, 0.631, 4.57], [10.078, 2.834, 1.301], [8.398, 8.041, 4.768], [9.189, 9.061, 2.45]], "Sc": [[4.803, 4.471, 6.69], [10.73, 9.885, 3.624], [7.874, 3.644, 4.464], [10.556, 10.376, 8.104], [5.179, 10.369, 0.292], [4.366, 9.874, 4.075], [9.769, 7.84, 6.303], [0.189, 2.345, 10.345], [3.011, 3.885, 9.889], [1.864, 7.441, 3.497], [4.867, 1.149, 7.565], [2.876, 2.746, 4.811]], "Ta": [[4.804, 8.295, 6.687], [9.827, 9.845, 0.625], [1.129, 4.227, 7.224], [8.949, 5.551, 8.16], [2.647, 0.671, 9.647], [7.073, 7.883, 0.996], [0.252, 6.18, 0.436], [7.978, 8.559, 8.768], [6.126, 5.153, 10.036], [4.025, 5.085, 2.381], [8.257, 2.439, 7.908], [5.688, 1.611, 2.704]], "Zr": [[2.285, 0.566, 2.203], [6.779, 6.449, 4.818], [0.478, 3.961, 2.785], [9.604, 6.902, 3.211], [1.566, 7.237, 8.289], [2.234, 10.042, 6.062], [10.06, 1.668, 5.395], [8.162, 2.386, 0.861], [7.565, 9.59, 3.784]]}}, "run_times": ["melt and quench on the learned potential PET-MAD-S 1.6 (with VASP's single points, to correct its pressure), 6 runs (98 to 101 atoms): 6,114 to 7,599 s each on 4 vCPUs (AMD EPYC).", "r²SCAN+rVV10 relaxation in VASP, 6 runs (98 to 101 atoms): 369 to 1,261 s each on 16 vCPUs (AMD EPYC).", "r²SCAN response to a field in VASP, 4 runs (98 to 101 atoms): 1,568 to 2,919 s each on 16 vCPUs (AMD EPYC, Intel Xeon).", "r²SCAN+rVV10 force constants in VASP, 4 runs (98 to 101 atoms): 530 to 969 s each on 16 vCPUs (AMD EPYC).", "r²SCAN+rVV10 elastic constants in VASP, 6 runs (98 to 101 atoms): 953 to 1,431 s each on 16 vCPUs (AMD EPYC).", "HSE06 levels in VASP, 4 runs (98 to 101 atoms): 218 to 714 s each on 16 vCPUs (AMD EPYC).", "r²SCAN optical spectrum in VASP, 4 runs (98 to 101 atoms): 467 to 1,326 s each on 16 vCPUs (AMD EPYC)."]}